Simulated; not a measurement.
{"material": "Bi(0001) on TaN(11−20) (ε-TaN structure)", "family": "metal films on conducting carbides and nitrides", "design": {"metal": "Bi(0001)", "substrate": "epsilon-TaN(11-20)"}, "interface": "Bi(0001) on TaN(11−20) (ε-TaN structure)", "metal_structure": "α-arsenic", "model": "A clean film on a clean face, at 0 K. It is strained to a common cell with at least six of its atoms to a layer, and never to a smaller one or a multiple of that, even where the two lattices match, so it usually meets the face at many different sites. The work of adhesion is the work to part them, or twice the metal's surface energy if that is less. The contact angle follows from it by the Young–Dupré equation.", "method": "r²SCAN+rVV10 with PAW at 450 eV, in the DFT code. The learned potential PET-MAD searched for the face's reconstruction and the film's placing, and DFT relaxed the lowest that it found, with the ceramic's lower half held and the film's outer layers rigid. There is no dipole correction. Each material's crystal and surface energy, and an insulator's band edges, were calculated once beforehand, and aren't among this design's timed runs.", "check_against_measurements": {"summary": "The work of adhesion was compared with published wetting, mostly read at second hand (Samsonov 1980, Xiao 1996, Nicholas 1998, Frage 2002, and others). Nearly all is of liquid drops, whose works were divided by 0.78, the median ratio of the liquids' measured tensions to the calculated surface energies. Only six pairs on these crystals were scored, too few for a verdict. Changes between Ag, Cu, Co and Ni on TiN were 0.89 J/m² off, against 1.68 for predicting none. The one change of substrate was 2.7 J/m² off, against a single doubtful angle for Co on ZrN, so the least change is supported only for a change of metal. On TiN and TiC, Ag, Cu, Co and Sn came out 0.5 to 1.2 J/m² too high. Pairs that reacted in the laboratory or were disputed were left out, though some are allowed here, such as Co on TiC. The angle was not scored, and the height is unchecked. Those six are all on the rock salt structure. Two that were found later, Cu on Mo₂C and Ag on Ti₂SnC, were missed by 0.1 and 0.2 J/m². The second was calculated to wet fully, so its value is just twice silver's surface energy. The other structures are unchecked, as are films of Sb, Bi and compounds.", "properties": {"work of adhesion": {"bar": "missed, with an error in a change of 1.30 J/m² where at most 0.45 was allowed, on 4 independent changes where 8 were needed", "least_change_taken_as_resolved": "1.5 J/m²"}}}, "warnings": ["To fit the cell, the film is strained by over 7% in one direction, far more than a thick film would hold. The work to part is that strained film's, while the metal's surface energy, which sets the contact angle and caps the work of adhesion, is the unstrained one.", "There is no spin–orbit coupling, which weakens the bonds of metallic bismuth, and lowers the conduction edge of a compound of lead or bismuth."], "work_of_adhesion_J_per_m2": 0.5, "work_to_part_J_per_m2": 0.5, "work_to_part_before_sides_relax_J_per_m2": 0.52, "work_to_part_by_PET_MAD_J_per_m2": 0.25, "given_back_as_sides_relax_J_per_m2": {"film": 0.02, "ceramic": 0.01}, "contact_angle_degrees": 53, "metal_surface_energy_J_per_m2": 0.31, "ceramic_surface_energy_mean_of_both_faces_J_per_m2": 2.79, "first_layer_above_highest_ceramic_atom_angstrom": 2.73, "first_layer_to_nearest_ceramic_atom": {"Bi–Ta": {"least_angstrom": 3.42, "mean_angstrom": 3.51, "film_atoms": 6, "film_atoms_near_the_least": 6, "near_means_within_angstrom": 0.35}, "Bi–N": {"least_angstrom": 2.93, "mean_angstrom": 3.03, "film_atoms": 6, "film_atoms_near_the_least": 6, "near_means_within_angstrom": 0.35}}, "in_the_top_angstrom_of_a_cell_of_the_bare_face": "3 N and 3 Ta", "area_angstrom2": 104.4, "film_principal_strains": [0.0673, -0.0788], "angle_as_laid_between_film_shortest_in_plane_bond_and_face_shortest_repeat_degrees": 19.0, "k_mesh": [3, 3, 1], "crystals": ["TaN is indexed in P-62m, with a = 5.189 Å, c = 2.904 Å, as DFT relaxed it. It started from the Crystallography Open Database's entry 2106407, which PET-MAD relaxed first.", "Bi is indexed in R-3m, with a = 4.521 Å, c = 12.034 Å, as DFT relaxed it. It started from the Crystallography Open Database's entry 9009658, which PET-MAD relaxed first."], "structure_relaxed_by_PET_MAD": {"cell_angstrom": [[-8.988, 2.904, 0.0], [0.0, -11.617, 0.0], [0.0, 0.0, 32.725]], "elements": ["Ta", "Ta", "Ta", "Ta", "Ta", "Ta", "Ta", "Ta", "Ta", "Ta", "Ta", "Ta", "N", "N", "N", "N", "N", "N", "N", "N", "N", "N", "N", "N", "Ta", "Ta", "Ta", "Ta", "Ta", "Ta", "Ta", "Ta", "Ta", "Ta", "Ta", "Ta", "N", "N", "N", "N", "N", "N", "N", "N", "N", "N", "N", "N", "Ta", "Ta", "Ta", "Ta", "Ta", "Ta", "Ta", "Ta", "Ta", "Ta", "Ta", "Ta", "N", "N", "N", "N", "N", "N", "N", "N", "N", "N", "N", "N", "Ta", "Ta", "Ta", "Ta", "Ta", "Ta", "Ta", "Ta", "Ta", "Ta", "Ta", "Ta", "N", "N", "N", "N", "N", "N", "N", "N", "N", "N", "N", "N", "Bi", "Bi", "Bi", "Bi", "Bi", "Bi", "Bi", "Bi", "Bi", "Bi", "Bi", "Bi", "Bi", "Bi", "Bi", "Bi", "Bi", "Bi", "Bi", "Bi", "Bi", "Bi", "Bi", "Bi", "Bi", "Bi", "Bi", "Bi", "Bi", "Bi", "Bi", "Bi", "Bi", "Bi", "Bi", "Bi"], "positions_angstrom": [[-2.825, -7.261, 6.363], [-2.825, -4.356, 6.363], [-2.825, -1.452, 6.363], [-2.825, -10.165, 6.363], [-0.002, -8.712, 6.491], [-0.002, -5.808, 6.491], [-0.002, -2.904, 6.491], [-0.002, 0.0, 6.491], [-6.167, -7.261, 6.363], [-6.167, -4.357, 6.363], [-6.167, -1.453, 6.363], [-6.167, 1.452, 6.363], [-4.496, -8.713, 6.464], [-4.496, -5.809, 6.464], [-4.496, -2.904, 6.464], [-4.496, -0.0, 6.464], [-7.264, -8.713, 5.5], [-7.264, -5.809, 5.5], [-7.264, -2.905, 5.5], [-7.264, -0.0, 5.5], [-1.728, -8.713, 5.5], [-1.728, -5.808, 5.5], [-1.728, -2.904, 5.5], [-1.728, 0.0, 5.5], [-7.449, -7.261, 8.846], [-7.449, -4.357, 8.846], [-7.449, -1.452, 8.846], [-7.449, 1.452, 8.846], [-4.494, -8.713, 8.682], [-4.494, -5.809, 8.682], [-4.494, -2.904, 8.682], [-4.494, -0.0, 8.682], [-1.54, -7.261, 8.845], [-1.54, -4.357, 8.845], [-1.54, -1.453, 8.845], [-1.54, -10.165, 8.845], [-0.0, -8.713, 9.249], [-0.0, -5.809, 9.249], [-0.0, -2.905, 9.249], [-0.0, -0.0, 9.249], [-2.729, -8.713, 9.819], [-2.729, -5.808, 9.819], [-2.729, -2.904, 9.819], [-2.729, -0.0, 9.819], [-6.259, -8.713, 9.819], [-6.259, -5.808, 9.819], [-6.259, -2.904, 9.819], [-6.259, 0.0, 9.819], [-2.984, -7.261, 11.4], [-2.99, -4.356, 11.393], [-2.991, -1.449, 11.4], [-2.989, -10.163, 11.406], [-0.008, -8.71, 11.33], [-0.006, -5.81, 11.33], [-0.005, -2.903, 11.328], [-0.008, 0.001, 11.327], [-6.009, -7.258, 11.393], [-6.012, -4.353, 11.4], [-6.011, -1.45, 11.405], [-6.006, 1.453, 11.398], [-4.497, -8.711, 12.239], [-4.497, -5.808, 12.226], [-4.498, -2.904, 12.241], [-4.497, -0.001, 12.245], [-7.273, -8.711, 12.357], [-7.274, -5.802, 12.368], [-7.276, -2.901, 12.373], [-7.273, -0.002, 12.369], [-1.724, -8.71, 12.376], [-1.724, -5.812, 12.37], [-1.729, -2.906, 12.359], [-1.724, 0.006, 12.371], [-7.467, -7.247, 13.965], [-7.469, -4.344, 13.991], [-7.449, -1.454, 14.0], [-7.445, 1.451, 13.963], [-4.49, -7.262, 14.001], [-4.507, -4.345, 14.006], [-4.506, -1.436, 14.036], [-4.493, 1.453, 14.049], [-1.533, -7.261, 14.004], [-1.53, -4.359, 13.963], [-1.552, -1.441, 13.967], [-1.552, -10.149, 13.992], [-0.001, -8.716, 14.562], [-0.012, -5.793, 14.561], [-0.015, -2.887, 14.55], [-0.002, -0.005, 14.567], [-3.03, -8.698, 14.651], [-3.039, -5.792, 14.635], [-3.005, -2.912, 14.651], [-3.015, -0.004, 14.654], [-5.996, -8.695, 14.637], [-5.966, -5.815, 14.644], [-5.97, -2.911, 14.649], [-5.986, 0.012, 14.65], [-8.152, -0.766, 17.273], [-12.832, 0.864, 17.264], [-11.11, -3.693, 17.335], [-9.802, -7.847, 17.208], [-15.83, -2.028, 17.256], [-14.103, -6.579, 17.35], [-10.197, 1.193, 18.721], [-14.736, 2.638, 19.041], [-13.205, -1.728, 18.75], [-11.662, -6.095, 19.057], [-8.692, -3.137, 19.044], [-16.201, -4.621, 18.745], [-7.307, 1.257, 21.602], [-11.801, 2.709, 21.602], [-10.303, -1.648, 21.602], [-8.805, -6.004, 21.602], [-14.796, -0.195, 21.602], [-13.298, -4.552, 21.602], [-7.806, -1.164, 23.214], [-12.3, 0.289, 23.214], [-10.802, -4.068, 23.214], [-9.304, -8.424, 23.214], [-15.296, -2.616, 23.214], [-13.798, -6.972, 23.214], [-9.803, 0.773, 25.613], [-14.297, 2.225, 25.613], [-12.799, -2.132, 25.613], [-11.301, -6.488, 25.613], [-8.305, -3.584, 25.613], [-15.795, -5.036, 25.613], [-7.307, 1.257, 27.226], [-11.801, 2.709, 27.226], [-10.303, -1.648, 27.226], [-8.805, -6.004, 27.226], [-14.796, -0.195, 27.226], [-13.298, -4.552, 27.226]]}, "structure_relaxed_by_DFT": {"cell_angstrom": [[-8.988, 2.904, 0.0], [0.0, -11.617, 0.0], [0.0, 0.0, 32.725]], "elements": ["Ta", "Ta", "Ta", "Ta", "Ta", "Ta", "Ta", "Ta", "Ta", "Ta", "Ta", "Ta", "N", "N", "N", "N", "N", "N", "N", "N", "N", "N", "N", "N", "Ta", "Ta", "Ta", "Ta", "Ta", "Ta", "Ta", "Ta", "Ta", "Ta", "Ta", "Ta", "N", "N", "N", "N", "N", "N", "N", "N", "N", "N", "N", "N", "Ta", "Ta", "Ta", "Ta", "Ta", "Ta", "Ta", "Ta", "Ta", "Ta", "Ta", "Ta", "N", "N", "N", "N", "N", "N", "N", "N", "N", "N", "N", "N", "Ta", "Ta", "Ta", "Ta", "Ta", "Ta", "Ta", "Ta", "Ta", "Ta", "Ta", "Ta", "N", "N", "N", "N", "N", "N", "N", "N", "N", "N", "N", "N", "Bi", "Bi", "Bi", "Bi", "Bi", "Bi", "Bi", "Bi", "Bi", "Bi", "Bi", "Bi", "Bi", "Bi", "Bi", "Bi", "Bi", "Bi", "Bi", "Bi", "Bi", "Bi", "Bi", "Bi", "Bi", "Bi", "Bi", "Bi", "Bi", "Bi", "Bi", "Bi", "Bi", "Bi", "Bi", "Bi"], "positions_angstrom": [[-2.825, -7.261, 6.363], [-2.825, -4.356, 6.363], [-2.825, -1.452, 6.363], [-2.825, -10.165, 6.363], [-0.002, -8.712, 6.491], [-0.002, -5.808, 6.491], [-0.002, -2.904, 6.491], [-0.002, 0.0, 6.491], [-6.167, -7.261, 6.363], [-6.167, -4.357, 6.363], [-6.167, -1.453, 6.363], [-6.167, 1.452, 6.363], [-4.496, -8.713, 6.464], [-4.496, -5.809, 6.464], [-4.496, -2.904, 6.464], [-4.496, -0.0, 6.464], [-7.264, -8.713, 5.5], [-7.264, -5.809, 5.5], [-7.264, -2.905, 5.5], [-7.264, -0.0, 5.5], [-1.728, -8.713, 5.5], [-1.728, -5.808, 5.5], [-1.728, -2.904, 5.5], [-1.728, 0.0, 5.5], [-7.449, -7.261, 8.846], [-7.449, -4.357, 8.846], [-7.449, -1.452, 8.846], [-7.449, 1.452, 8.846], [-4.494, -8.713, 8.682], [-4.494, -5.809, 8.682], [-4.494, -2.904, 8.682], [-4.494, -0.0, 8.682], [-1.54, -7.261, 8.845], [-1.54, -4.357, 8.845], [-1.54, -1.453, 8.845], [-1.54, -10.165, 8.845], [-0.0, -8.713, 9.249], [-0.0, -5.809, 9.249], [-0.0, -2.905, 9.249], [-0.0, -0.0, 9.249], [-2.729, -8.713, 9.819], [-2.729, -5.808, 9.819], [-2.729, -2.904, 9.819], [-2.729, 0.0, 9.819], [-6.259, -8.713, 9.819], [-6.259, -5.808, 9.819], [-6.259, -2.904, 9.819], [-6.259, 0.0, 9.819], [-2.996, -7.263, 11.403], [-3.001, -4.358, 11.398], [-3.002, -1.451, 11.403], [-2.998, -10.165, 11.409], [0.002, -8.713, 11.337], [0.004, -5.81, 11.336], [0.003, -2.907, 11.332], [-0.0, 0.001, 11.331], [-5.983, -7.261, 11.398], [-5.988, -4.356, 11.402], [-5.985, -1.453, 11.409], [-5.981, 1.45, 11.402], [-4.489, -8.713, 12.221], [-4.492, -5.81, 12.213], [-4.494, -2.905, 12.223], [-4.492, -0.001, 12.23], [-7.247, -8.714, 12.335], [-7.247, -5.807, 12.348], [-7.249, -2.903, 12.354], [-7.246, -0.004, 12.345], [-1.734, -8.713, 12.354], [-1.734, -5.812, 12.345], [-1.738, -2.905, 12.337], [-1.737, 0.001, 12.348], [-7.451, -7.267, 13.929], [-7.463, -4.353, 13.948], [-7.452, -1.454, 13.962], [-7.449, 1.452, 13.928], [-4.489, -7.261, 13.978], [-4.492, -4.362, 13.98], [-4.5, -1.45, 14.008], [-4.49, 1.448, 14.02], [-1.528, -7.264, 13.96], [-1.529, -4.358, 13.927], [-1.531, -1.457, 13.931], [-1.537, -10.163, 13.955], [0.008, -8.72, 14.5], [-0.0, -5.806, 14.497], [-0.006, -2.894, 14.473], [0.015, -0.014, 14.48], [-3.001, -8.708, 14.623], [-3.014, -5.797, 14.599], [-2.98, -2.922, 14.613], [-2.99, -0.013, 14.627], [-6.0, -8.702, 14.602], [-5.968, -5.825, 14.611], [-5.979, -2.915, 14.627], [-5.988, 0.006, 14.622], [-8.12, -0.796, 17.402], [-12.758, 0.841, 17.296], [-11.1, -3.707, 17.415], [-9.747, -7.861, 17.289], [-15.743, -2.081, 17.303], [-14.096, -6.601, 17.422], [-10.15, 1.181, 18.824], [-14.645, 2.574, 19.102], [-13.136, -1.736, 18.839], [-11.617, -6.15, 19.114], [-8.632, -3.23, 19.111], [-16.14, -4.647, 18.855], [-7.35, 1.297, 21.524], [-11.844, 2.749, 21.524], [-10.346, -1.607, 21.524], [-8.848, -5.964, 21.524], [-14.84, -0.155, 21.524], [-13.342, -4.511, 21.524], [-7.85, -1.123, 23.137], [-12.344, 0.329, 23.137], [-10.846, -4.027, 23.137], [-9.348, -8.384, 23.137], [-15.339, -2.575, 23.137], [-13.841, -6.932, 23.137], [-9.847, 0.813, 25.535], [-14.341, 2.265, 25.535], [-12.843, -2.091, 25.535], [-11.345, -6.448, 25.535], [-8.349, -3.543, 25.535], [-15.839, -4.995, 25.535], [-7.35, 1.297, 27.148], [-11.844, 2.749, 27.148], [-10.346, -1.607, 27.148], [-8.848, -5.964, 27.148], [-14.84, -0.155, 27.148], [-13.342, -4.511, 27.148]]}, "run_times": ["search of a film's placings with PET-MAD (132 atoms): 64 s on 16 vCPUs (AMD EPYC).", "r²SCAN+rVV10 relaxation of a slab, 5 runs (36 to 132 atoms): 43 to 936 s each on 16 vCPUs (AMD EPYC, Intel Xeon)."]}